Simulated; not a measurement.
{"formula": "HfZr3S8", "space_group": "R-3m", "property": "Bader charges", "method": {"name": "r²SCAN+rVV10, with Bader's analysis of the density", "program": "our DFT code", "known_error": "In our tests on over 100 crystals, our DFT code's and VASP's mean charges of an element differed by 0.01 e in the median, and by about 0.3 e at most, in perchlorates, where our DFT code's match a calculation with all the electrons."}, "notes": ["A Bader charge is not an oxidation state: in a salt it's usually smaller, and in an alloy it also counts how the atoms share the space.", "Our own script averages the atoms' charges, and gives any maximum of the density on a bond between two like atoms of a non-metal or metalloid to those atoms.", "The values leave out spin–orbit coupling.", "The remaining notes are on the crystal's structure and ground state.", "The gap in r²SCAN+rVV10 is typically 20 to 30% too narrow, by our tests."], "values": {"mean_charges_e": {"Hf": 2.24, "Zr": 2.2, "S": -1.1}, "mean_basin_volumes_Å3": {"Hf": 12.1, "Zr": 12.2, "S": 28.9}}, "structure": {"cell": {"a": 7.334, "c": 18.008}, "sites": [["Hf", "3a", 0, 0, 0], ["Zr", "9e", 0.5, 0, 0], ["S", "6c", 0, 0, 0.2533], ["S", "18h", 0.1653, 0.8347, 0.0798]], "relaxed_in": "r²SCAN+rVV10", "starting_structure": "a calculated one from the Alexandria database"}, "ground_state": {"method": "r²SCAN+rVV10", "program": "our DFT code", "energy_above_hull_meV_per_atom": 8, "magnetic_order": "none"}, "notes_on_the_results": {"notes": ["The remaining notes are on the crystal's structure and ground state.", "The crystal's relaxation began in space group C2/m with 12 atoms in the primitive cell, and ended within 0.03 Å of the higher symmetry of space group R-3m."]}, "run_times": {"this_property": ["Our DFT code, r²SCAN+rVV10 single point with Bader charges (12 atoms, 5×5×5 k-mesh): 14 s on 16 vCPUs (AMD EPYC)."]}}